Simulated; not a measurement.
{"material": "In(101) on NaF(110) (rock salt structure)", "family": "metal films on oxides and halides", "design": {"metal": "In(101)", "substrate": "NaF(110)"}, "interface": "In(101) on NaF(110) (rock salt structure)", "metal_structure": "body-centred tetragonal", "model": "A clean film on a clean face, at 0 K. It is strained to a common cell with at least six of its atoms to a layer, and never to a smaller one or a multiple of that, even where the two lattices match, so it usually meets the face at many different sites. The work of adhesion is the work to part them, or twice the metal's surface energy if that is less. The contact angle follows from it by the Young–Dupré equation.", "method": "r²SCAN+rVV10 with PAW at 450 eV, in the DFT code. The learned potential PET-MAD searched for the face's reconstruction and the film's placing, and DFT relaxed the lowest that it found, with the ceramic's lower half held and the film's outer layers rigid. There is no dipole correction. Each material's crystal and surface energy, and an insulator's band edges, were calculated once beforehand, and aren't among this design's timed runs.", "check_against_measurements": {"summary": "The work of adhesion was compared with published wetting, mostly read at second hand (Harding 1970, Ogino 1973, Li 1992, Gladkikh 2015, and others). Nearly all is of liquid drops, whose works were divided by 0.78, the median ratio of the liquids' measured tensions to the calculated surface energies. On 46 pairs, changes were 0.73 J/m² off, against 0.84 for predicting none, but changes of substrate alone were no better than predicting none, and Fe, Co and Ni on silica came out about 1 J/m² too low. So the least change is supported only for a change of metal. A single contact angle, fitted to all pairs, does better, at 0.60. Pairs that reacted in the laboratory were left out, though some are allowed here, such as Ti on MgO. The angle was not scored, and the height and the barrier are unchecked. Three pairs that were found later, on Y₂O₃ and BaTiO₃, were missed by 0.4 to 0.6 J/m², and leave those figures nearly as they are. Only 16 of the listed crystals were compared, so the rest are unchecked, as are films of Sb, Bi and compounds.", "properties": {"work of adhesion": {"bar": "missed, with an error in a change of 0.73 J/m² where at most 0.45 was allowed, and 73% of signs right where 80% were needed", "least_change_taken_as_resolved": "0.8 J/m²"}}, "failed": {"a work of adhesion's change between two substrates": "an error in a change of 0.68 J/m², against a bar of 0.45 and 0.60 for predicting no change"}}, "work_of_adhesion_J_per_m2": 0.42, "work_to_part_J_per_m2": 0.42, "work_to_part_before_sides_relax_J_per_m2": 0.54, "work_to_part_by_PET_MAD_J_per_m2": 0.32, "given_back_as_sides_relax_J_per_m2": {"film": 0.1, "ceramic": 0.02}, "contact_angle_degrees": 101, "metal_surface_energy_J_per_m2": 0.52, "ceramic_surface_energy_mean_of_both_faces_J_per_m2": 0.83, "first_layer_above_highest_ceramic_atom_angstrom": 2.76, "first_layer_to_nearest_ceramic_atom": {"In–F": {"least_angstrom": 2.5, "mean_angstrom": 3.21, "film_atoms": 11, "film_atoms_near_the_least": 5, "near_means_within_angstrom": 0.35}, "In–Na": {"least_angstrom": 3.24, "mean_angstrom": 3.33, "film_atoms": 11, "film_atoms_near_the_least": 11, "near_means_within_angstrom": 0.35}}, "in_the_top_angstrom_of_a_cell_of_the_bare_face": "1 F and 1 Na", "area_angstrom2": 103.4, "film_principal_strains": [0.0025, -0.0129], "angle_as_laid_between_film_shortest_in_plane_bond_and_face_shortest_repeat_degrees": 23.0, "k_mesh": [5, 2, 1], "electron_barrier_with_HSE06_edges_eV": 2.91, "ceramic_HSE06_gap_on_its_mesh_eV": 8.73, "barrier_range_over_the_middle_atoms_eV": 0.27, "barrier_definition": "The bulk's HSE06 conduction edge, lined up on the electrostatic potential at the slab's middle atoms, less the slab's r²SCAN+rVV10 Fermi level. The range is the span of those atoms' line-ups. That span is between single sites of a thin, relaxed slab, and isn't the mean's error. In 173 test designs the innermost atoms alone moved the mean by at most about 0.25 eV.", "bulk_HSE06_and_r2SCAN_edges_seconds_on_16_CPUs": 4, "structure_relaxed_by_PET_MAD": {"cell_angstrom": [[3.232, 4.571, 0.0], [-16.16, 9.141, 0.0], [0.0, 0.0, 30.079]], "elements": ["F", "F", "F", "F", "F", "F", "F", "Na", "Na", "Na", "Na", "Na", "Na", "Na", "F", "F", "F", "F", "F", "F", "F", "Na", "Na", "Na", "Na", "Na", "Na", "Na", "F", "F", "F", "F", "F", "F", "F", "Na", "Na", "Na", "Na", "Na", "Na", "Na", "F", "F", "F", "F", "F", "F", "F", "Na", "Na", "Na", "Na", "Na", "Na", "Na", "F", "F", "F", "F", "F", "F", "F", "Na", "Na", "Na", "Na", "Na", "Na", "Na", "F", "F", "F", "F", "F", "F", "F", "Na", "Na", "Na", "Na", "Na", "Na", "Na", "In", "In", "In", "In", "In", "In", "In", "In", "In", "In", "In", "In", "In", "In", "In", "In", "In", "In", "In", "In", "In", "In", "In", "In", "In", "In", "In", "In", "In", "In", "In", "In", "In", "In", "In", "In", "In", "In", "In", "In", "In", "In", "In", "In"], "positions_angstrom": [[-12.928, 11.424, 5.5], [-9.696, 11.424, 5.5], [-6.464, 6.853, 5.5], [-9.696, 6.853, 5.5], [-3.232, 6.853, 5.5], [-0.0, 2.282, 5.5], [-3.232, 2.282, 5.5], [-12.927, 9.138, 5.534], [-9.695, 9.138, 5.534], [-6.463, 4.568, 5.534], [-6.463, 9.138, 5.534], [-3.231, 4.568, 5.534], [-12.927, 13.709, 5.534], [0.001, 4.568, 5.534], [-11.311, 9.139, 7.065], [-8.079, 9.139, 7.065], [-4.847, 4.569, 7.065], [-4.847, 9.139, 7.065], [-1.615, 4.569, 7.065], [-14.543, 9.139, 7.065], [1.616, 4.569, 7.065], [-11.312, 11.424, 7.053], [-11.312, 6.854, 7.053], [-4.848, 6.854, 7.053], [-8.08, 6.854, 7.053], [-1.616, 6.854, 7.053], [-14.544, 11.424, 7.053], [-1.616, 2.283, 7.053], [-12.928, 11.427, 8.72], [-9.696, 11.427, 8.72], [-6.464, 6.856, 8.72], [-9.696, 6.856, 8.72], [-3.232, 6.856, 8.72], [0.0, 2.285, 8.72], [-3.232, 2.285, 8.72], [-12.928, 9.141, 8.72], [-9.696, 9.141, 8.72], [-6.464, 4.571, 8.72], [-6.464, 9.141, 8.72], [-3.232, 4.571, 8.72], [0.0, 0.0, 8.72], [0.0, 4.571, 8.72], [-11.324, 9.137, 10.405], [-8.095, 9.146, 10.388], [-4.839, 4.569, 10.374], [-8.084, 4.571, 10.342], [-1.609, 4.576, 10.395], [-14.539, 9.138, 10.386], [1.605, 4.58, 10.381], [-11.312, 11.413, 10.318], [-11.313, 6.856, 10.313], [-4.848, 6.86, 10.298], [-8.083, 6.851, 10.304], [-1.616, 6.858, 10.304], [1.613, 2.29, 10.311], [-1.62, 2.301, 10.313], [-12.936, 11.412, 12.034], [-9.715, 11.415, 12.054], [-6.464, 6.853, 11.976], [-9.709, 6.847, 12.016], [-3.216, 6.858, 11.996], [-0.006, 2.321, 12.03], [-3.226, 2.304, 12.034], [-12.95, 9.128, 12.027], [-9.692, 9.116, 12.006], [-6.474, 4.578, 11.952], [-6.455, 9.124, 11.968], [-3.253, 4.594, 11.988], [3.222, 4.584, 11.927], [0.0, 4.6, 12.021], [-11.291, 9.094, 13.647], [-8.046, 9.087, 13.659], [-4.911, 4.607, 13.635], [-8.07, 4.558, 13.49], [-1.693, 4.622, 13.644], [-14.706, 9.146, 13.636], [1.745, 4.61, 13.629], [-11.332, 11.421, 13.572], [-11.308, 6.79, 13.53], [-4.846, 6.924, 13.495], [-8.054, 6.762, 13.513], [-1.615, 6.905, 13.522], [1.604, 2.302, 13.543], [-1.626, 2.351, 13.563], [-5.305, 10.808, 16.703], [-7.705, 13.397, 16.011], [-9.96, 15.465, 16.634], [-12.813, 16.768, 16.604], [-15.276, 18.63, 16.03], [-17.93, 21.257, 16.681], [-4.596, 13.725, 16.045], [-6.806, 16.231, 16.724], [-12.983, 13.798, 15.574], [-15.962, 15.638, 16.686], [-18.4, 18.216, 16.014], [-6.911, 11.246, 19.237], [-9.399, 13.412, 19.202], [-12.08, 15.367, 19.229], [-14.748, 17.44, 19.228], [-17.342, 19.405, 19.179], [-3.84, 12.452, 19.225], [-6.455, 14.441, 19.222], [-9.093, 16.757, 19.243], [-11.744, 18.66, 19.181], [-17.761, 16.167, 19.144], [-20.273, 18.288, 19.223], [-6.075, 9.464, 21.88], [-8.719, 11.542, 21.88], [-11.364, 13.619, 21.88], [-14.008, 15.697, 21.88], [-16.652, 17.774, 21.88], [-19.297, 19.852, 21.88], [-5.781, 12.788, 21.88], [-8.426, 14.866, 21.88], [-11.07, 16.943, 21.88], [-13.714, 19.021, 21.88], [-16.358, 21.098, 21.88], [-5.074, 11.162, 24.579], [-7.718, 13.24, 24.579], [-10.362, 15.318, 24.579], [-13.007, 17.395, 24.579], [-15.651, 19.473, 24.579], [-18.295, 21.55, 24.579], [-4.78, 14.487, 24.579], [-10.656, 11.994, 24.579], [-13.3, 14.071, 24.579], [-15.945, 16.149, 24.579], [-18.589, 18.226, 24.579]]}, "structure_relaxed_by_DFT": {"cell_angstrom": [[3.232, 4.571, 0.0], [-16.16, 9.141, 0.0], [0.0, 0.0, 30.079]], "elements": ["F", "F", "F", "F", "F", "F", "F", "Na", "Na", "Na", "Na", "Na", "Na", "Na", "F", "F", "F", "F", "F", "F", "F", "Na", "Na", "Na", "Na", "Na", "Na", "Na", "F", "F", "F", "F", "F", "F", "F", "Na", "Na", "Na", "Na", "Na", "Na", "Na", "F", "F", "F", "F", "F", "F", "F", "Na", "Na", "Na", "Na", "Na", "Na", "Na", "F", "F", "F", "F", "F", "F", "F", "Na", "Na", "Na", "Na", "Na", "Na", "Na", "F", "F", "F", "F", "F", "F", "F", "Na", "Na", "Na", "Na", "Na", "Na", "Na", "In", "In", "In", "In", "In", "In", "In", "In", "In", "In", "In", "In", "In", "In", "In", "In", "In", "In", "In", "In", "In", "In", "In", "In", "In", "In", "In", "In", "In", "In", "In", "In", "In", "In", "In", "In", "In", "In", "In", "In", "In", "In", "In", "In"], "positions_angstrom": [[-12.928, 11.424, 5.5], [-9.696, 11.424, 5.5], [-6.464, 6.853, 5.5], [-9.696, 6.853, 5.5], [-3.232, 6.853, 5.5], [-0.0, 2.282, 5.5], [-3.232, 2.282, 5.5], [-12.927, 9.138, 5.534], [-9.695, 9.138, 5.534], [-6.463, 4.568, 5.534], [-6.463, 9.138, 5.534], [-3.231, 4.568, 5.534], [-12.927, 13.709, 5.534], [0.001, 4.568, 5.534], [-11.311, 9.139, 7.065], [-8.079, 9.139, 7.065], [-4.847, 4.569, 7.065], [-4.847, 9.139, 7.065], [-1.615, 4.569, 7.065], [-14.543, 9.139, 7.065], [1.616, 4.569, 7.065], [-11.312, 11.424, 7.053], [-11.312, 6.854, 7.053], [-4.848, 6.854, 7.053], [-8.08, 6.854, 7.053], [-1.616, 6.854, 7.053], [-14.544, 11.424, 7.053], [-1.616, 2.283, 7.053], [-12.928, 11.427, 8.72], [-9.696, 11.427, 8.72], [-6.464, 6.856, 8.72], [-9.696, 6.856, 8.72], [-3.232, 6.856, 8.72], [0.0, 2.285, 8.72], [-3.232, 2.285, 8.72], [-12.928, 9.141, 8.72], [-9.696, 9.141, 8.72], [-6.464, 4.571, 8.72], [-6.464, 9.141, 8.72], [-3.232, 4.571, 8.72], [0.0, 0.0, 8.72], [0.0, 4.571, 8.72], [-11.322, 9.136, 10.359], [-8.092, 9.144, 10.344], [-4.842, 4.567, 10.33], [-8.084, 4.571, 10.306], [-1.61, 4.574, 10.349], [-14.541, 9.136, 10.34], [1.609, 4.574, 10.337], [-11.315, 11.414, 10.335], [-11.317, 6.856, 10.326], [-4.846, 6.859, 10.318], [-8.082, 6.851, 10.321], [-1.612, 6.852, 10.319], [1.613, 2.286, 10.327], [-1.618, 2.298, 10.33], [-12.939, 11.406, 11.99], [-9.716, 11.414, 12.002], [-6.462, 6.852, 11.949], [-9.708, 6.85, 11.973], [-3.22, 6.853, 11.956], [-0.004, 2.311, 11.985], [-3.219, 2.294, 11.985], [-12.954, 9.128, 12.027], [-9.69, 9.122, 11.992], [-6.469, 4.572, 11.943], [-6.46, 9.126, 11.959], [-3.253, 4.585, 11.976], [3.222, 4.575, 11.919], [0.006, 4.587, 12.022], [-11.286, 9.108, 13.571], [-8.05, 9.106, 13.564], [-4.9, 4.587, 13.542], [-8.073, 4.557, 13.43], [-1.676, 4.608, 13.551], [-14.678, 9.134, 13.544], [1.72, 4.591, 13.545], [-11.335, 11.408, 13.568], [-11.318, 6.817, 13.514], [-4.839, 6.903, 13.511], [-8.061, 6.774, 13.514], [-1.605, 6.885, 13.504], [1.601, 2.291, 13.541], [-1.62, 2.33, 13.562], [-5.136, 10.786, 16.69], [-7.602, 13.348, 16.045], [-10.064, 15.325, 16.605], [-12.847, 16.881, 16.55], [-15.406, 18.705, 16.022], [-18.029, 21.194, 16.684], [-4.548, 13.833, 16.047], [-6.968, 16.403, 16.666], [-12.978, 13.779, 15.63], [-15.965, 15.628, 16.62], [-18.481, 18.084, 16.037], [-6.89, 11.26, 19.143], [-9.326, 13.41, 19.168], [-12.065, 15.371, 19.139], [-14.705, 17.48, 19.124], [-17.297, 19.383, 19.093], [-3.826, 12.507, 19.165], [-6.406, 14.452, 19.081], [-9.057, 16.763, 19.142], [-11.68, 18.666, 19.082], [-17.734, 16.183, 19.087], [-20.221, 18.304, 19.164], [-6.069, 9.462, 21.798], [-8.713, 11.54, 21.798], [-11.357, 13.617, 21.798], [-14.002, 15.695, 21.798], [-16.646, 17.773, 21.798], [-19.29, 19.85, 21.798], [-5.775, 12.786, 21.798], [-8.419, 14.864, 21.798], [-11.063, 16.942, 21.798], [-13.708, 19.019, 21.798], [-16.352, 21.097, 21.798], [-5.067, 11.161, 24.498], [-7.712, 13.238, 24.498], [-10.356, 15.316, 24.498], [-13.0, 17.394, 24.498], [-15.645, 19.471, 24.498], [-18.289, 21.549, 24.498], [-4.774, 14.485, 24.498], [-10.65, 11.992, 24.498], [-13.294, 14.069, 24.498], [-15.938, 16.147, 24.498], [-18.583, 18.224, 24.498]]}, "run_times": ["search of a film's placings with PET-MAD (128 atoms): 66 s on 16 vCPUs (AMD EPYC).", "r²SCAN+rVV10 relaxation of a slab, 5 runs (44 to 128 atoms): 39 to 382 s each on 16 vCPUs (AMD EPYC, Intel Xeon).", "r²SCAN+rVV10 levels of a slab (128 atoms): 186 s on 16 vCPUs (Intel Xeon)."]}